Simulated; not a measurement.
{"property": "hyperfine couplings of a paramagnetic defect, as ESR and ENDOR would see them", "host": "α-Al₂O₃", "formula": "Al2O3", "defect": "N on a site of O next to Si on a site of Al", "symbol": "N_O–Si_Al", "charge": -1, "spin_S": "1/2", "method": "Every coupling is calculated by DFT, and not measured, in the plane-wave PAW program VASP 6.6.1 (a patched build), with the tensors as in Szász, Hornos, Marsman and Gali (Phys. Rev. B 88, 075202). Each is under its method's name: the screened hybrid HSE06; DD-PBE0, an unscreened hybrid with a share of 1/ε∞ = 0.322 of exact exchange (with ε∞ from r²SCAN in our DFT code); the meta-GGA r²SCAN; or the GGA PBEsol. With less exact exchange a trapped carrier tends to spread further. The cell has 190 sites, on r²SCAN's lattice from our DFT code, with the Γ point alone, a cutoff of 400 eV and the PAW files Al_GW, N, O and Si_GW. The starting structure and the spin came from an earlier search over sites, shapes and spins, in r²SCAN and HSE06 in our DFT code. HSE06 relaxed it at that spin, aiming at forces under 0.05 eV/Å. Each method was then made self-consistent at that one structure and spin, from HSE06's orbitals. The contact term includes VASP's perturbative term for the core's polarisation at N and O, which VASP finds with a GGA's potential in every method. It leaves out the frozen core's polarisation at Al and Si. The calculation is scalar-relativistic, with no spin–orbit coupling, and so has no g shift and no orbital term. It has no vibrations either. Nuclear spins, moments and abundances are from EasySpin's table, after Stone (IAEA INDC(NDS)-0658 and 0650).", "lab_check": "For nuclei other than transition-metal guests' own, the method passed its check against 73 measured couplings of 45 centres: HSE06's median error in a coupling's size was 7%, with 65 within 30%. DD-PBE0's was 7%, r²SCAN's 10% and PBEsol's 19%. HSE06's median error in 16 measured quadrupole couplings' sizes was 8%, and 58 of 71 centres had the point group of their source's model. Signs weren't checked, and many of the measured values were read from abstracts or from others' tables. Another 8 measured centres have no finished calculation.", "known_error": "In tests in HSE06 on a few centres, the largest coupling of the atom with the most spin changed by up to 7% in a cell twice as large (5 centres, in SiC, AlN, Si₃N₄ and HfO₂), by up to 3% with a higher cutoff and finer grids (9 centres), and by under 1% when relaxed further (10). In the first two of those tests, weaker couplings changed by up to 11% and 6%. All of those were at the Γ point. For five more centres in smaller cells of InGaZnO₄, In₂O₃ and ZnO, three of them at a mean-value point, the higher cutoff and finer grids changed none by over 4%. In narrower gaps the spin reaches further, and the errors are larger: for Se⁺ in Si, in PBEsol, 512 sites on a mesh changed the nearest Si's coupling by about 20%, and a weaker one by over a factor of two. Each PAW file was tested on a few small radicals or free ions, against all-electron X2C in PySCF in the same functional, with the coupling's operator by our own code. Each isotope below has VASP's error in a for the worst test with s-like spin, and for the worst with pure p or d spin, whose a comes from polarisation alone, where there was such a test. Those errors are percentages of the all-electron HSE06 value, and a positive one lies on the side away from zero. With p or d spin, much of r²SCAN's and PBEsol's difference from HSE06 in a is this error in the core's treatment, so b and the atoms' spins compare the functionals more fairly. The field gradients weren't tested in that way. Quadrupole couplings of B, Zn, Ga, Ge and In may be somewhat off. Searching 61 defects again, with three times the random moves, found a lower state at 7 of their 183 stable charges (4%).", "definitions": "Couplings are for H = S·A·I, with the state's whole spin S, and include the sign of the isotope's magnetic moment. The isotropic part a is the contact term. The axial part b is half of the dipolar principal value of largest size, so an axial tensor has a + 2b along its axis and a − b across it. At g = 2, 28.0 MHz splits a line by 1 mT. Vzz is the electric field gradient's principal value of largest size, and η is |Vxx − Vyy|/|Vzz|. In the methods other than HSE06, b and Vzz are from the principal values whose axes lie nearest to HSE06's. An atom's spin is the net spin, in electrons, of all the space that is nearer to it than to any other atom, so a vacancy's is shared among its neighbours. The parts by angular momentum are those within its PAW sphere, which misses much of a diffuse orbital and can take in some of a neighbour's. Places are in Å from the defect's middle. They and the axes are in the Cartesian frame of the primitive cell below. A small v is a vacancy.", "notes": ["In the search this charge was never the lowest, at any Fermi level in the gap, so it would be seen only out of equilibrium, as after light or irradiation.", "The quadrupole coupling of Al may be somewhat too small, through its PAW file."], "structure_in_HSE06": {"in_words": "One N lies on a 4-fold site of O, with 1 Si at 1.68 Å and 3 Al at 1.85 to 1.96 Å. One Si lies 0.33 Å from a 6-fold site of Al, with 1 N at 1.68 Å and 2 O at 1.76 to 1.77 Å. Those two atoms are 1.68 Å apart.", "atoms_as_element_x_y_z_spin": ["N 0.79 0.06 -0.28 0.04", "Si -0.79 -0.06 0.28 0.53", "O -1.75 1.30 -0.31 0.06", "O -1.56 -1.53 -0.32 0.06", "Al 1.54 -1.44 -1.07 0.00", "Al 1.54 1.28 -1.55 0.00", "Al 1.49 1.28 1.09 0.00", "O -0.04 1.29 2.06 0.07", "O -0.09 -1.45 2.06 0.07", "O -2.46 -0.02 2.12 0.10", "O 3.02 1.32 -0.24 0.00", "O 0.81 2.62 -0.25 0.00"]}, "spin_on_all_atoms_by_element": {"HSE06": {"Al": 0.04, "N": 0.04, "O": 0.39, "Si": 0.53}, "DD-PBE0": {"Al": 0.03, "N": 0.04, "O": 0.39, "Si": 0.54}, "r²SCAN": {"Al": 0.04, "N": 0.04, "O": 0.39, "Si": 0.53}, "PBEsol": {"Al": 0.07, "N": 0.04, "O": 0.42, "Si": 0.47}}, "isotopes": {"²⁹Si": {"I": "1/2", "γ/2π_MHz/T": -8.465, "natural_abundance_percent": 4.6832, "tests_on_radicals": {"with s-like spin": {"all_electron_a_in_HSE06_MHz": -416, "VASP's_error_percent": {"HSE06": 1, "r²SCAN": -5, "PBEsol": 2}}, "with pure p spin": {"all_electron_a_in_HSE06_MHz": -145, "VASP's_error_percent": {"HSE06": 3, "r²SCAN": -15, "PBEsol": 8}}, "VASP's_error_in_b_in_HSE06_percent": -1}}, "¹⁴N": {"I": "1", "γ/2π_MHz/T": 3.078, "Q_barn": 0.02044, "natural_abundance_percent": 99.632, "tests_on_radicals": {"with s-like spin": {"all_electron_a_in_HSE06_MHz": 127, "VASP's_error_percent": {"HSE06": 2, "r²SCAN": 13, "PBEsol": 5}}, "with pure p spin": {"all_electron_a_in_HSE06_MHz": 26.2, "VASP's_error_percent": {"HSE06": 6, "r²SCAN": 67, "PBEsol": 22}}, "VASP's_error_in_b_in_HSE06_percent": 3}}, "¹⁷O": {"I": "5/2", "γ/2π_MHz/T": -5.774, "Q_barn": -0.0256, "natural_abundance_percent": 0.038, "tests_on_radicals": {"with s-like spin": {"all_electron_a_in_HSE06_MHz": -275, "VASP's_error_percent": {"HSE06": 3, "r²SCAN": 15, "PBEsol": 6}}, "with pure p spin": {"all_electron_a_in_HSE06_MHz": -58.8, "VASP's_error_percent": {"HSE06": 5, "r²SCAN": 69, "PBEsol": 19}}, "VASP's_error_in_b_in_HSE06_percent": 2}}, "²⁷Al": {"I": "5/2", "γ/2π_MHz/T": 11.103, "Q_barn": 0.1466, "natural_abundance_percent": 100.0, "tests_on_radicals": {"with s-like spin": {"all_electron_a_in_HSE06_MHz": 640, "VASP's_error_percent": {"HSE06": -1, "r²SCAN": -5, "PBEsol": 0}}, "with pure p spin": {"all_electron_a_in_HSE06_MHz": -118, "VASP's_error_percent": {"HSE06": 4, "r²SCAN": 11, "PBEsol": -4}}, "VASP's_error_in_b_in_HSE06_percent": 0}}}, "about_the_shells": "No symmetry was imposed on the runs. The approximate point group has those of the crystal's operations that keep the nearby atoms within 0.07 Å (0.2 Å in a flexible network, if its bonds match), and the main spins and their couplings within 15%, in HSE06 or on a mesh if one was run. Spins and tensors are averaged over it, since the supercell and its k-point often have less symmetry than the defect. Where they split like nuclei by more than that, the group found is too low. A shell is the nuclei of one element that lie about as far from the defect's middle and whose principal values match within about 5% of the largest, by symmetry or by chance. Its values are their mean, and its place, neighbours and axis are those of one of them. Only the defect's own atoms, those with the most spin and the most strongly coupled are given, and none that lies nearly as close to the defect's image in the next cell. The values are for one frozen structure, whose spin can be gathered on fewer atoms than ESR finds. A real centre that hops or tunnels between like distortions shows their average, and one on another of the host's sites may differ.", "approximate_point_group": "C1", "shells": [{"nucleus": "²⁹Si", "count": 1, "role": "the defect's own and the one with the most spin in HSE06", "place_Å": "-0.79 -0.06 0.28", "neighbours": "1 N at 1.68 Å and 2 O at 1.76 to 1.77 Å", "spin_on_each_atom": {"HSE06": 0.528, "DD-PBE0": 0.536, "r²SCAN": 0.533, "PBEsol": 0.473}, "spin_in_its_sphere_in_HSE06": {"s": 0.214, "p": 0.167, "d": 0.008}, "isotropic_a_MHz": {"HSE06": -2071, "DD-PBE0": -2098, "r²SCAN": -2048, "PBEsol": -1894}, "axial_b_MHz": {"HSE06": -58.2, "DD-PBE0": -59.9, "r²SCAN": -58.1, "PBEsol": -48.9}, "principal_values_in_HSE06_MHz": [-2187, -2013, -2012], "axis_of_b_in_HSE06": "-0.32 -0.03 0.95"}, {"nucleus": "¹⁴N", "count": 1, "role": "the defect's own", "place_Å": "0.79 0.06 -0.28", "from_the_nearest_atom_with_the_most_spin_Å": 1.68, "neighbours": "1 Si at 1.68 Å and 3 Al at 1.85 to 1.96 Å", "spin_on_each_atom": {"HSE06": 0.042, "DD-PBE0": 0.042, "r²SCAN": 0.04, "PBEsol": 0.042}, "spin_in_its_sphere_in_HSE06": {"s": 0.007, "p": 0.026}, "isotropic_a_MHz": {"HSE06": 20.4, "DD-PBE0": 20.0, "r²SCAN": 20.9, "PBEsol": 22.1}, "core's_part_of_a_in_HSE06_MHz": -1.7, "axial_b_MHz": {"HSE06": 2.42, "DD-PBE0": 2.42, "r²SCAN": 2.38, "PBEsol": 2.25}, "principal_values_in_HSE06_MHz": [25.2, 18.0, 17.9], "axis_of_b_in_HSE06": "0.79 0.09 -0.61", "quadrupole_coupling_eQVzz/h_MHz": {"HSE06": 1.01, "DD-PBE0": 1.03, "r²SCAN": 1.01, "PBEsol": 0.95}, "η_in_HSE06": 0.88}, {"nucleus": "¹⁷O", "count": 1, "place_Å": "-2.46 -0.02 2.12", "from_the_nearest_atom_with_the_most_spin_Å": 2.49, "neighbours": "3 Al at 1.77 to 1.89 Å", "spin_on_each_atom": {"HSE06": 0.099, "DD-PBE0": 0.099, "r²SCAN": 0.098, "PBEsol": 0.097}, "spin_in_its_sphere_in_HSE06": {"s": 0.011, "p": 0.057}, "isotropic_a_MHz": {"HSE06": -101, "DD-PBE0": -102, "r²SCAN": -107, "PBEsol": -98.2}, "core's_part_of_a_in_HSE06_MHz": 8.79, "axial_b_MHz": {"HSE06": -12.7, "DD-PBE0": -12.8, "r²SCAN": -12.7, "PBEsol": -11.9}, "principal_values_in_HSE06_MHz": [-126, -88.3, -88.2], "axis_of_b_in_HSE06": "-0.68 0.10 0.73", "quadrupole_coupling_eQVzz/h_MHz": {"HSE06": 3.04, "DD-PBE0": 3.09, "r²SCAN": 2.88, "PBEsol": 2.61}, "η_in_HSE06": 0.65}, {"nucleus": "¹⁷O", "count": 2, "place_Å": "-1.75 1.30 -0.31", "from_the_nearest_atom_with_the_most_spin_Å": 1.76, "neighbours": "1 Si at 1.76 Å and 3 Al at 1.88 to 2.07 Å", "spin_on_each_atom": {"HSE06": 0.057, "DD-PBE0": 0.057, "r²SCAN": 0.055, "PBEsol": 0.056}, "spin_in_its_sphere_in_HSE06": {"s": 0.011, "p": 0.033}, "isotropic_a_MHz": {"HSE06": -102, "DD-PBE0": -100.0, "r²SCAN": -103, "PBEsol": -110}, "core's_part_of_a_in_HSE06_MHz": 4.37, "axial_b_MHz": {"HSE06": -7.88, "DD-PBE0": -8.01, "r²SCAN": -7.67, "PBEsol": -7.06}, "principal_values_in_HSE06_MHz": [-117, -94.2, -93.5], "axis_of_b_in_HSE06": "-0.33 0.68 -0.66", "quadrupole_coupling_eQVzz/h_MHz": {"HSE06": 2.65, "DD-PBE0": 2.66, "r²SCAN": 2.57, "PBEsol": 2.51}, "η_in_HSE06": 0.94}, {"nucleus": "¹⁷O", "count": 1, "place_Å": "-0.09 -1.45 2.06", "from_the_nearest_atom_with_the_most_spin_Å": 2.37, "neighbours": "3 Al at 1.79 to 1.91 Å", "spin_on_each_atom": {"HSE06": 0.074, "DD-PBE0": 0.074, "r²SCAN": 0.072, "PBEsol": 0.071}, "spin_in_its_sphere_in_HSE06": {"s": 0.009, "p": 0.043}, "isotropic_a_MHz": {"HSE06": -81.4, "DD-PBE0": -82.1, "r²SCAN": -86.5, "PBEsol": -80.1}, "core's_part_of_a_in_HSE06_MHz": 6.48, "axial_b_MHz": {"HSE06": -9.65, "DD-PBE0": -9.8, "r²SCAN": -9.58, "PBEsol": -8.76}, "principal_values_in_HSE06_MHz": [-101, -71.8, -71.7], "axis_of_b_in_HSE06": "0.34 -0.66 0.67", "quadrupole_coupling_eQVzz/h_MHz": {"HSE06": 2.72, "DD-PBE0": 2.75, "r²SCAN": 2.57, "PBEsol": 2.43}, "η_in_HSE06": 0.68}, {"nucleus": "¹⁷O", "count": 1, "place_Å": "-0.04 1.29 2.06", "from_the_nearest_atom_with_the_most_spin_Å": 2.36, "neighbours": "3 Al at 1.78 to 1.90 Å", "spin_on_each_atom": {"HSE06": 0.071, "DD-PBE0": 0.071, "r²SCAN": 0.07, "PBEsol": 0.069}, "spin_in_its_sphere_in_HSE06": {"s": 0.008, "p": 0.042}, "isotropic_a_MHz": {"HSE06": -72.5, "DD-PBE0": -73.3, "r²SCAN": -77.7, "PBEsol": -70.7}, "core's_part_of_a_in_HSE06_MHz": 6.54, "axial_b_MHz": {"HSE06": -9.56, "DD-PBE0": -9.7, "r²SCAN": -9.48, "PBEsol": -8.69}, "principal_values_in_HSE06_MHz": [-91.6, -62.9, -62.9], "axis_of_b_in_HSE06": "0.51 0.56 0.65", "quadrupole_coupling_eQVzz/h_MHz": {"HSE06": 2.45, "DD-PBE0": 2.49, "r²SCAN": 2.28, "PBEsol": 2.12}, "η_in_HSE06": 0.58}, {"nucleus": "²⁷Al", "count": 1, "place_Å": "-0.83 -2.83 -1.58", "from_the_nearest_atom_with_the_most_spin_Å": 3.34, "neighbours": "6 O at 1.84 to 1.97 Å", "spin_on_each_atom": {"HSE06": 0.006, "DD-PBE0": 0.006, "r²SCAN": 0.006, "PBEsol": 0.007}, "spin_in_its_sphere_in_HSE06": {"s": 0.002, "p": 0.002, "d": 0.001}, "isotropic_a_MHz": {"HSE06": 21.9, "DD-PBE0": 19.8, "r²SCAN": 23.7, "PBEsol": 33.7}, "axial_b_MHz": {"HSE06": 1.29, "DD-PBE0": 1.27, "r²SCAN": 1.28, "PBEsol": 1.3}, "principal_values_in_HSE06_MHz": [24.5, 20.7, 20.6], "axis_of_b_in_HSE06": "-0.43 0.66 0.61", "quadrupole_coupling_eQVzz/h_MHz": {"HSE06": 2.3, "DD-PBE0": 2.32, "r²SCAN": 2.18, "PBEsol": 2.19}, "η_in_HSE06": 0.49}, {"nucleus": "²⁷Al", "count": 1, "place_Å": "1.54 1.28 -1.55", "from_the_nearest_atom_with_the_most_spin_Å": 3.25, "neighbours": "5 O at 1.87 to 2.01 Å and 1 N at 1.92 Å", "spin_on_each_atom": {"HSE06": 0.005, "DD-PBE0": 0.005, "r²SCAN": 0.005, "PBEsol": 0.006}, "spin_in_its_sphere_in_HSE06": {"s": 0.002, "p": 0.002, "d": 0.001}, "isotropic_a_MHz": {"HSE06": 19.8, "DD-PBE0": 18.4, "r²SCAN": 20.6, "PBEsol": 27.4}, "axial_b_MHz": {"HSE06": 1.0, "DD-PBE0": 1.01, "r²SCAN": 0.97, "PBEsol": 0.89}, "principal_values_in_HSE06_MHz": [21.8, 18.9, 18.7], "axis_of_b_in_HSE06": "0.32 0.73 -0.60", "quadrupole_coupling_eQVzz/h_MHz": {"HSE06": -7.38, "DD-PBE0": -7.47, "r²SCAN": -7.14, "PBEsol": -6.97}, "η_in_HSE06": 0.23}], "agreement_between_methods": {"about": "Each is against HSE06. The overlap is 1 − Σ|s − s′|/Σ(|s| + |s′|) over all atoms, and is 1 where their spins are the same. The counts and the mean are over the shells above that have a principal value of 5 MHz or more in HSE06, and the mean is of the changes' sizes, in the principal value whose axis lies nearest to that of HSE06's largest.", "DD-PBE0": {"overlap_of_the_atoms'_spins": 0.99, "shells_with_the_same_sign_of_a": "8 of 8", "same_strongest_shell": true, "mean_change_in_the_largest_principal_value_percent": 3}, "r²SCAN": {"overlap_of_the_atoms'_spins": 0.99, "shells_with_the_same_sign_of_a": "8 of 8", "same_strongest_shell": true, "mean_change_in_the_largest_principal_value_percent": 4}, "PBEsol": {"overlap_of_the_atoms'_spins": 0.94, "shells_with_the_same_sign_of_a": "8 of 8", "same_strongest_shell": true, "mean_change_in_the_largest_principal_value_percent": 14}}, "host_crystal": {"space_group": "R-3c", "primitive_cell_Å": ["-4.7596 0.0000 0.0000", "2.3798 -4.1219 0.0000", "-2.3798 1.3740 4.3321"], "supercell_matrix": [[-2, -3, -1], [0, 2, -1], [3, 0, -1]], "nearest_image_Å": 12.7}, "run_times": ["a rough start in PBEsol or PBEsol+U, an HSE06 relaxation, and the couplings in HSE06 and then in the three other methods, in VASP (190 atoms): 4,375 s on 16 vCPUs (AMD EPYC)."]}